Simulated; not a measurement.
{"subject": "A step of wet etching: the Si–O bond of SiH₃–OSiH₃, attacked in water by F⁻, with 3 further water molecules", "context": "The cluster is a free molecule that stands for one site of hydrogen silsesquioxane, with no lattice to hold it. The etchant is met in ammonium fluoride and buffered HF. Clusters and etchants are crossed systematically, so this needn't be a workable etch, and one step's rate isn't a film's etch rate.", "cluster_smiles": "[SiH3][O:2][SiH3:1]", "etchant_smiles": "[F-:3]", "numbered_atoms": "1 is the centre, 2 leaves it, and 3 or an atom like it attacks. Protons on N, O, S and halogens are free to move, so the names are of the starting forms.", "total_charge": -1, "method": {"search": "A learned potential (OrbMol-v2), with a correction for the solvent that we fitted to DFT, searched at random for the complexes, intermediates and saddles, with protons passing directly or by way of the other molecules. It kept only paths on which the named etchant breaks the named bond, though a water may bind the centre too, and which leave the cluster's other bonds whole. So an attack by another of the molecules, on another bond or on a capping group may be faster. Most of that search ran on a quicker network that we taught to copy the potential, which then refined the lowest. All structures are closed shells, so no path by way of radicals, or of the solid's own electrons and holes, was searched.", "structures_and_vibrations": "B3LYP-D4 in PySCF, in a C-PCM continuum of water with SMD's radii (but at least 2 Å for metals), then converged the lowest candidates, followed each saddle downhill to both its ends by relaxations in short steps, and gave the vibrations, by differences of its forces. Its basis is def2-SVP on H to F, and def2-TZVP on heavier atoms without the main groups' f functions, with diffuse functions on N, chalcogens and halogens. Every structure, vibration and energy here is from DFT or beyond. ", "energies": "Final energies are single points by PySCF, in the def2-TZVPD basis with density fitting, in SMD's continuum of water at 25 °C, with SMD18's radii for Br and I and at least 2 Å for each metal. Elements past Kr have def2's scalar-relativistic core potentials, and there is no other relativity, no spin–orbit coupling and no counterpoise correction. The second continuum is C-PCM, with 1.2 times the van der Waals radii (1.32 Å for H, and at least 2.4 Å for metals) and no surface tensions. The values in a vacuum are on the same structures. There most ions with two or more negative charges don't bind their last electrons, which only the basis holds in. CCSD(T) is a composite estimate of its basis limit in a vacuum, with ωB97M-V's solvation energy added: Hartree–Fock in quadruple zeta, MP2's correlation extrapolated from triple and quadruple zeta (both by PySCF), and Psi4's DLPNO-CCSD(T) less its local MP2 in triple zeta, with its normal cut-offs, but for a tight one on pairs and looser ones on triples. The bases are jun-cc-pV(n+d)Z for H, B to F and Al to Cl, cc-pwCVnZ for the d block, and aug-cc-pwCVnZ less its highest diffuse shell for the heavier p block, with core potentials from Cu on. The d block's outer cores and the heavier p block's d shells are correlated, and other cores are frozen. On 14 small reactions of ours, the local approximation was 0.014 eV (0.6% of their mean size) from canonical CCSD(T) on average, and at most 0.04 eV (3%), and bound every complex a little too weakly.", "charges_and_bond_orders": "Charges, Wiberg's bond orders (both in intrinsic atomic orbitals) and frontier levels are ωB97M-V's in SMD. Atoms are numbered by their lines in that point's own structure, and angles are in degrees.", "free_energies": "A free energy adds to each method's energy the zero-point and thermal terms of a rigid rotor and harmonic oscillator, with Grimme's free-rotor entropy for soft modes, at 1 mol/L. Each state is the lowest arrangement that was found for it, with no symmetry number or entropy of conformers, so values are for one bond. Changes of conformer and of hydrogen bonds, the moves of protons away from an intermediate's centre or within the reactants' and products' complexes, and a metal's uptake of water are all taken to be fast.", "barriers_and_rates": "The barrier is the largest rise in free energy along the path, from the separate reactants, their complex, or any intermediate that is reached before that rise's top. B3LYP-D4, with estimated thermal terms, judges which minima off the path are so reached. But where such a minimum seemed deep enough to raise the barrier, and its way in lay within about 30 kJ/mol of that top, ωB97M-V at 25 °C settles it for all methods. Every method's barrier is along the path that is lowest by ωB97M-V, which needn't be its own lowest. Rates are Eyring's, with no tunnelling or recrossing. The continuum is that of pure water at 25 °C at every temperature, which is a rough stand-in for a hot or concentrated bath, and its own entropy is counted in the energy. Bringing molecules together costs a gas's entropy here, so a barrier from the separate reactants probably grows too fast with temperature, by roughly 15 kJ/mol in 100 K, and these rates give no reliable activation energy."}, "known_errors": "These calculations missed their check against measurements, in every method. On 31 measured rates of molecules in water, ωB97M-V's barriers are 13 kJ/mol (17%) off on average, which is over a hundredfold in rate. It orders 49 of 53 clearly different pairs of molecules' rates rightly, but its differences are about as far off as the measured ones are large. Against 19 etch rates of Si, Ge and their compounds, each taken as one site's barrier, it's 27 kJ/mol (30%) off, and orders only 16 of 21 clear pairs rightly, so it doesn't predict selectivities. Its 22 activation energies are 30 kJ/mol (51%) too low on average. No molecule tested an oxidation, fluoride's attack on Si, or any bond of Si or Ge but Si–O, and nothing tested HfO₂, ZrO₂, a low-k film or any III–V compound but AlN. For Si–O bonds, ωB97M-V's barriers are 13 kJ/mol (19%) too high on average for four methylsiloxanes with H₃O⁺ and OH⁻, but 30 (30%) too low against six etch rates of silica. In our own tests, three new searches in place of the one, with an earlier and less thorough way of following them up, moved 102 barriers by 4 kJ/mol (6%) on average, 13 of them by over 10, and by at most 26. Converging and vibrating the structures again in a triple-zeta basis on every atom moved 21 smaller cases' barriers by 1.2 kJ/mol (1.4%) on average, and by at most 4. The forces leave out the grid's response. Adding it, on a finer grid, moved 34 structures' free energies by 0.3 kJ/mol on average (0.4% of a typical barrier), and by at most 3.", "separate_reactants": {"about": "The zero of every level is the cluster alone at 1 mol/L, and the etchant together with its waters at 1 mol/L, each in the continuum.", "cluster": {"centre": "Si3", "centre's_charge": 1.05, "centre's_neighbours": [{"atoms": "Si3–O2", "group": "O(Si), which leaves", "length_ang": 1.645, "bond_order": 0.73, "charge": -1.02, "hydrogen_bonds_accepted": 0}, {"atoms": "Si3–H7", "group": "H", "length_ang": 1.48, "bond_order": 0.92, "charge": -0.17, "angle_from_the_leaving_atom": 108}, {"atoms": "Si3–H8", "group": "H", "length_ang": 1.483, "bond_order": 0.91, "charge": -0.18, "angle_from_the_leaving_atom": 110}, {"atoms": "Si3–H9", "group": "H", "length_ang": 1.483, "bond_order": 0.91, "charge": -0.18, "angle_from_the_leaving_atom": 110}], "highest_filled_eV": -10.886, "lowest_empty_eV": 0.977, "imaginary_modes_counted_as_real_per_cm": ["21i"]}, "etchant_with_its_waters": {"molecules": "F⁻ + 3 H₂O", "highest_filled_eV": -11.043, "imaginary_modes_counted_as_real_per_cm": ["44i"]}}, "mechanism": "associative: the centre takes a new group, and the bond breaks afterwards", "lowest_path_found": [{"point": "the reactants' complex", "molecules": "Si₂H₆O + F⁻ + 3 H₂O", "free_energy_at_25_C_kJ_per_mol": {"ωB97M-V": 39.3, "PBE0-D3(BJ)": 38.7, "r²SCAN-D4": 37.1, "LC-ωPBE-D3(BJ)": 40.5, "CCSD(T)": 41.4, "ωB97M-V in C-PCM": 43.9}, "energy_without_thermal_terms_by_ωB97M-V_kJ_per_mol": -19.2, "centre": "Si3", "centre's_charge": 1.02, "centre's_neighbours": [{"atoms": "Si3–O2", "group": "O(Si), which leaves", "length_ang": 1.657, "bond_order": 0.71, "charge": -1.01, "hydrogen_bonds_accepted": 1}, {"atoms": "Si3–H11", "group": "H", "length_ang": 1.478, "bond_order": 0.93, "charge": -0.16, "angle_from_the_leaving_atom": 108}, {"atoms": "Si3–H12", "group": "H", "length_ang": 1.482, "bond_order": 0.92, "charge": -0.17, "angle_from_the_leaving_atom": 110}, {"atoms": "Si3–H13", "group": "H", "length_ang": 1.483, "bond_order": 0.91, "charge": -0.17, "angle_from_the_leaving_atom": 109}]}, {"point": "held point 1", "what": "No lower saddle was found for this part, in which Si3–F4 forms. In its place this is the structure relaxed with Si3–F4 held apart, from which DFT falls to the bonded side when it's let go.", "force_left_on_that_bond_eV_per_ang": 0.09, "free_energy_at_25_C_kJ_per_mol": {"ωB97M-V": 55.7, "PBE0-D3(BJ)": 56.8, "r²SCAN-D4": 55.7, "LC-ωPBE-D3(BJ)": 56.1, "CCSD(T)": 58.8, "ωB97M-V in C-PCM": 60.1}, "energy_without_thermal_terms_by_ωB97M-V_kJ_per_mol": -0.5, "centre": "Si3", "centre's_charge": 1.02, "centre's_neighbours": [{"atoms": "Si3–O2", "group": "O(Si), which leaves", "length_ang": 1.655, "bond_order": 0.71, "charge": -1.02, "hydrogen_bonds_accepted": 0}, {"atoms": "Si3–F4", "group": "F", "length_ang": 3.277, "bond_order": 0.04, "charge": -0.76, "hydrogen_bonds_accepted": 2, "angle_from_the_leaving_atom": 174}, {"atoms": "Si3–H11", "group": "H", "length_ang": 1.48, "bond_order": 0.91, "charge": -0.18, "angle_from_the_leaving_atom": 109}, {"atoms": "Si3–H12", "group": "H", "length_ang": 1.48, "bond_order": 0.91, "charge": -0.18, "angle_from_the_leaving_atom": 109}, {"atoms": "Si3–H13", "group": "H", "length_ang": 1.48, "bond_order": 0.92, "charge": -0.17, "angle_from_the_leaving_atom": 107}]}, {"point": "intermediate 1", "what": "an adduct", "molecules": "Si₂H₆OF⁻ + 3 H₂O", "free_energy_at_25_C_kJ_per_mol": {"ωB97M-V": 22.6, "PBE0-D3(BJ)": 25.3, "r²SCAN-D4": 21.7, "LC-ωPBE-D3(BJ)": 29.1, "CCSD(T)": 26.7, "ωB97M-V in C-PCM": 16.7}, "energy_without_thermal_terms_by_ωB97M-V_kJ_per_mol": -44.3, "centre": "Si3", "centre's_charge": 1.04, "centre's_neighbours": [{"atoms": "Si3–O2", "group": "O(Si), which leaves", "length_ang": 1.826, "bond_order": 0.48, "charge": -1.03, "hydrogen_bonds_accepted": 1}, {"atoms": "Si3–F4", "group": "F", "length_ang": 1.822, "bond_order": 0.38, "charge": -0.67, "hydrogen_bonds_accepted": 1, "angle_from_the_leaving_atom": 178}, {"atoms": "Si3–H11", "group": "H", "length_ang": 1.485, "bond_order": 0.89, "charge": -0.21, "angle_from_the_leaving_atom": 91}, {"atoms": "Si3–H12", "group": "H", "length_ang": 1.49, "bond_order": 0.89, "charge": -0.21, "angle_from_the_leaving_atom": 93}, {"atoms": "Si3–H13", "group": "H", "length_ang": 1.487, "bond_order": 0.89, "charge": -0.22, "angle_from_the_leaving_atom": 91}], "imaginary_modes_counted_as_real_per_cm": ["7i"]}, {"point": "held point 2", "what": "No lower saddle was found for this part, in which Si3–O2 breaks. In its place this is the structure relaxed with O2–Si3 held apart, from which DFT falls to the bonded side when it's let go.", "force_left_on_that_bond_eV_per_ang": 0.15, "free_energy_at_25_C_kJ_per_mol": {"ωB97M-V": 68.2, "PBE0-D3(BJ)": 66.7, "r²SCAN-D4": 61.4, "LC-ωPBE-D3(BJ)": 75.0, "CCSD(T)": 69.0, "ωB97M-V in C-PCM": 67.0}, "energy_without_thermal_terms_by_ωB97M-V_kJ_per_mol": 6.2, "centre": "Si3", "centre's_charge": 1.09, "centre's_neighbours": [{"atoms": "Si3–O2", "group": "O(Si), which leaves", "length_ang": 3.365, "bond_order": 0.04, "charge": -1.07, "hydrogen_bonds_accepted": 2}, {"atoms": "Si3–F4", "group": "F", "length_ang": 1.637, "bond_order": 0.6, "charge": -0.6, "hydrogen_bonds_accepted": 0, "angle_from_the_leaving_atom": 178}, {"atoms": "Si3–H11", "group": "H", "length_ang": 1.474, "bond_order": 0.92, "charge": -0.17, "angle_from_the_leaving_atom": 75}, {"atoms": "Si3–H12", "group": "H", "length_ang": 1.476, "bond_order": 0.92, "charge": -0.17, "angle_from_the_leaving_atom": 73}, {"atoms": "Si3–H13", "group": "H", "length_ang": 1.476, "bond_order": 0.92, "charge": -0.17, "angle_from_the_leaving_atom": 73}]}, {"point": "the products' complex", "molecules": "SiH₄OF⁻ + SiH₄O + 2 H₂O", "free_energy_at_25_C_kJ_per_mol": {"ωB97M-V": 40.7, "PBE0-D3(BJ)": 40.4, "r²SCAN-D4": 37.7, "LC-ωPBE-D3(BJ)": 45.7, "CCSD(T)": 45.8, "ωB97M-V in C-PCM": 33.2}, "energy_without_thermal_terms_by_ωB97M-V_kJ_per_mol": -28.3, "centre": "Si3", "centre's_charge": 1.07, "centre's_neighbours": [{"atoms": "Si3–O2", "group": "OH(Si), which leaves", "length_ang": 3.692, "bond_order": 0, "charge": -0.92, "hydrogen_bonds_accepted": 1}, {"atoms": "Si3–F4", "group": "F", "length_ang": 1.774, "bond_order": 0.42, "charge": -0.7, "hydrogen_bonds_accepted": 0}, {"atoms": "Si3–O7", "group": "OH", "length_ang": 1.859, "bond_order": 0.47, "charge": -0.86, "hydrogen_bonds_accepted": 2}, {"atoms": "Si3–H11", "group": "H", "length_ang": 1.493, "bond_order": 0.88, "charge": -0.23}, {"atoms": "Si3–H12", "group": "H", "length_ang": 1.491, "bond_order": 0.89, "charge": -0.22}, {"atoms": "Si3–H13", "group": "H", "length_ang": 1.488, "bond_order": 0.89, "charge": -0.22}]}], "barrier": {"at_25_C_kJ_per_mol": {"ωB97M-V": 68.2, "PBE0-D3(BJ)": 66.7, "r²SCAN-D4": 61.4, "LC-ωPBE-D3(BJ)": 75.0, "CCSD(T)": 69.0, "ωB97M-V in C-PCM": 67.0}, "range_over_the_methods_kJ_per_mol": 13.6, "that_range_as_percent_of_ωB97M-V's_barrier": 20, "by_ωB97M-V_it_runs": "from the separate reactants to held point 2", "its_parts_by_ωB97M-V_kJ_per_mol": {"energy_in_a_vacuum": -50.3, "the_continuum": 56.5, "zero_point_energy": 7.3, "thermal_enthalpy": -3.1, "minus_T_times_entropy": 57.7}, "the_same_rise_by_the_structures'_B3LYP-D4_kJ_per_mol": 77.8}, "rates": [{"celsius": 25, "barrier_by_ωB97M-V_kJ_per_mol": 68.2, "log10_of_the_rate_per_second_with_1_mol_per_L_of_etchant": {"ωB97M-V": 0.8, "PBE0-D3(BJ)": 1.1, "r²SCAN-D4": 2.0, "LC-ωPBE-D3(BJ)": -0.3, "CCSD(T)": 0.7, "ωB97M-V in C-PCM": 1.1}, "log10_of_the_dilute_rate_constant_from_the_separate_reactants_by_ωB97M-V_L_per_mol_s": 0.8}, {"celsius": 80, "barrier_by_ωB97M-V_kJ_per_mol": 78.6, "log10_of_the_rate_per_second_with_1_mol_per_L_of_etchant": {"ωB97M-V": 1.2, "PBE0-D3(BJ)": 1.5, "r²SCAN-D4": 2.3, "LC-ωPBE-D3(BJ)": 0.2, "CCSD(T)": 1.1, "ωB97M-V in C-PCM": 1.4}}], "net_reaction": {"about": "That bond's reaction with the neutral reagent, between separate molecules in the continuum with no explicit water, each at 1 mol/L but for water, which is pure. Against eight measured equilibria, ωB97M-V's net reactions are 28 kJ/mol (109%) too favourable for the four in which HF replaces a borate's OH, and 6 (47%) off on average for the rest. Against the NBS tables (Wagman et al., J. Phys. Chem. Ref. Data 11, Suppl. 2, 1982), ωB97M-V in SMD hydrates a lone HF 14 kJ/mol (43%) too weakly, and a water 4 kJ/mol (16%) too strongly, which by itself makes the side with HF too high.", "smiles": "F + [SiH3]O[SiH3] >> F[SiH3] + O[SiH3]", "free_energy_at_25_C_kJ_per_mol": {"ωB97M-V": -26.1, "PBE0-D3(BJ)": -23.7, "r²SCAN-D4": -27.6, "LC-ωPBE-D3(BJ)": -23.4, "CCSD(T)": -24.0, "ωB97M-V in C-PCM": -22.6}, "energy_without_thermal_terms_by_ωB97M-V_kJ_per_mol": -24.4}, "starts_in_the_search": 9874, "doubts": ["Some of these results are doubtful; see the notes after them."], "series": ["Si–OSiH₃, with OH or H on the centre, in which what changes is the number of H groups on the centre", "Si–OSiH₃, with OSiH₃ or H on the centre, in which what changes is the number of H groups on the centre", "SiH₃–OSiH₃ with each etchant"], "structures_ang": {"the separate cluster": ["Si -0.188 1.116 -1.108", "O 0.311 0.288 0.223", "Si 0.234 -1.075 1.139", "H 0.603 0.690 -2.288", "H -1.626 0.852 -1.357", "H 0.024 2.560 -0.858", "H 0.713 -0.742 2.499", "H -1.166 -1.562 1.203", "H 1.095 -2.128 0.547"], "the reactants' complex": ["Si 1.133 -1.115 -1.196", "O -0.415 -1.252 -0.627", "Si -1.985 -1.234 -1.154", "F 0.089 1.747 1.934", "O -1.145 2.234 -0.296", "O 2.587 1.733 1.246", "O -0.355 -0.794 2.296", "H 1.434 -2.244 -2.108", "H 2.040 -1.147 -0.029", "H 1.281 0.167 -1.927", "H -2.842 -0.837 -0.017", "H -2.130 -0.277 -2.277", "H -2.356 -2.593 -1.615", "H -0.530 1.980 -0.998", "H -0.657 2.040 0.554", "H 2.818 0.800 1.130", "H 1.625 1.725 1.516", "H -0.192 0.184 2.188", "H -0.400 -1.117 1.380"], "held point 1": ["Si 0.395 -3.250 -0.351", "O -0.072 -1.929 -1.210", "Si -0.436 -0.317 -1.122", "F -1.112 2.851 -0.621", "O 0.079 -0.332 2.542", "O -0.736 2.355 1.883", "O 1.061 3.294 -1.859", "H 0.551 -4.381 -1.294", "H 1.685 -2.983 0.333", "H -0.633 -3.585 0.667", "H -1.622 -0.145 -0.254", "H 0.734 0.404 -0.573", "H -0.728 0.141 -2.498", "H -0.565 -1.032 2.351", "H 0.904 -0.649 2.144", "H -0.873 2.499 0.900", "H -0.466 1.423 1.992", "H 0.203 3.100 -1.362", "H 1.632 2.536 -1.670"], "intermediate 1": ["Si 1.775 -1.134 -2.305", "O 0.922 -0.351 -1.158", "Si 1.155 -0.233 0.649", "F 1.341 -0.084 2.455", "O -1.614 0.491 -1.483", "O -1.141 0.660 3.375", "O -2.555 1.233 1.005", "H 3.157 -0.595 -2.433", "H 1.088 -0.978 -3.614", "H 1.895 -2.592 -2.015", "H 0.831 1.215 0.610", "H 2.573 -0.687 0.570", "H 0.085 -1.238 0.890", "H -0.679 0.153 -1.430", "H -2.132 -0.258 -1.814", "H -1.609 0.846 2.531", "H -0.237 0.397 3.103", "H -2.196 0.960 0.124", "H -2.658 2.194 0.940"], "held point 2": ["Si -0.259 2.187 -1.098", "O 0.301 0.696 -0.899", "Si -1.281 -0.024 1.982", "F -2.069 -0.330 3.384", "O -0.790 -1.548 -1.594", "O 2.336 -0.202 0.428", "O 1.381 -2.760 -0.258", "H -0.285 2.984 0.172", "H -1.662 2.215 -1.624", "H 0.551 3.002 -2.063", "H -0.876 -1.335 1.443", "H -2.245 0.676 1.110", "H -0.126 0.824 2.335", "H -0.718 -1.620 -2.557", "H -0.403 -0.637 -1.365", "H 1.792 -1.922 0.054", "H 2.212 0.023 1.362", "H 1.547 0.216 -0.056", "H 0.594 -2.445 -0.757"], "the products' complex": ["Si -1.779 1.681 -0.571", "O -0.928 0.375 -1.109", "Si 1.667 0.699 1.498", "F 1.808 1.287 3.165", "O 1.017 -2.685 -0.453", "O -1.711 -2.254 -1.202", "O 1.464 0.019 -0.220", "H -3.125 1.601 -1.187", "H -1.916 1.675 0.909", "H -1.127 2.955 -0.973", "H 1.317 2.074 1.034", "H 3.103 0.296 1.515", "H 0.587 -0.236 1.913", "H 1.248 -1.728 -0.359", "H 0.069 -2.664 -0.700", "H -1.527 -1.285 -1.164", "H -2.310 -2.422 -0.459", "H 0.034 0.251 -0.785", "H 2.111 0.363 -0.854"]}, "notes_on_the_results": {"doubts": ["The highest point of the climb is held point 2, and no saddle, so the barrier is only a rough one."]}, "run_times": ["search by a learned potential (OrbMol-v2) plus a model of solvation, 5 runs (10 to 19 atoms): 97 to 1,309 s each on 16 vCPUs (AMD EPYC, Intel Xeon).", "convergence of saddles, with the descents to their ends, by B3LYP-D4 in C-PCM water, in PySCF, 2 runs (19 atoms): 194 to 435 s each on 8 vCPUs (AMD EPYC).", "relaxation of the lowest candidates by B3LYP-D4 in C-PCM water, in PySCF, 3 runs (19 atoms): 209 to 240 s each on 8 vCPUs (AMD EPYC).", "vibrations by B3LYP-D4 in C-PCM water, in PySCF, 5 runs (19 atoms): 214 to 239 s each on 16 vCPUs (AMD EPYC, Intel Xeon).", "def2-TZVPD single points in PySCF, in four functionals in SMD water, and in ωB97M-V also in C-PCM and a vacuum, 11 runs (2 to 19 atoms): 11 to 339 s each on 4 vCPUs (AMD EPYC, Intel Xeon).", "relaxed scan of a bond by B3LYP-D4 in C-PCM water, in PySCF (19 atoms): 644 s on 8 vCPUs (AMD EPYC).", "search by a learned potential (OrbMol-v2) plus a model of solvation, 4 runs (2 to 9 atoms): 11 to 188 s each on 4 vCPUs (AMD EPYC, Intel Xeon).", "relaxation of the lowest candidates by B3LYP-D4 in C-PCM water, in PySCF, 5 runs (2 to 10 atoms): 12 to 149 s each on 4 vCPUs (AMD EPYC, Intel Xeon).", "vibrations by B3LYP-D4 in C-PCM water, in PySCF, 5 runs (2 to 10 atoms): 7 to 81 s each on 4 vCPUs (AMD EPYC, Intel Xeon)."]}